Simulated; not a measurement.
{"formula": "Cs3VS4", "space_group": "Pnma", "property": "effective masses", "method": {"name": "r²SCAN+rVV10 without spin–orbit coupling or phonons, as the bare bands' conductivity masses, averaged over each edge's carriers at 300 K", "program": "The DFT code and BoltzTraP2 26.3.1", "known_error": "We have no test on bands as narrow as its holes', whose masses depend strongly on the functional, and whose real carriers often hop as small polarons, while in our tests the electrons' masses of 12 semiconductors were 8% off HSE06's."}, "notes": ["A carrier's mass is the harmonic mean over directions.", "The distance to the next band is the least at one k-point, among the states within 0.1 eV of the edge.", "A density-of-states mass gives the effective density of states at 300 K, and can lie under the conductivity mass where a band isn't parabolic.", "Spin–orbit coupling splits a degenerate valence top, and can make the holes' density-of-states mass lighter.", "Coordinates of k are in the reciprocal axes of the conventional cell.", "The remaining notes are on the crystal's structure and ground state.", "The gap in r²SCAN+rVV10 is typically 20 to 30% too narrow, by our tests."], "structure": {"cell": {"a": 9.702, "b": 11.416, "c": 9.687}, "sites": [["Cs", "4c", 0.1523, 0.25, 0.0913], ["Cs", "8d", 0.0425, 0.5387, 0.2926], ["V", "4c", 0.2231, 0.25, 0.5193], ["S", "4c", 0.0167, 0.25, 0.4362], ["S", "4c", 0.2122, 0.25, 0.7404], ["S", "8d", 0.1716, 0.5943, 0.9537]], "relaxed_in": "r²SCAN+rVV10", "starting_structure": "a measured one from the Crystallography Open Database"}, "values": {"electron_mass_mₑ": 3.0, "electron_masses_by_direction_mₑ": {"along a": 2.2, "along b": 3.5, "along c": 3.7}, "electron_density_of_states_mass_mₑ": 2.7, "effective_density_of_conduction_states_at_300_K_per_cm3": 1.1e+20, "conduction_bottom_at": "Γ", "distance_to_the_next_conduction_band_eV": 0.02, "hole_mass_mₑ": 13, "hole_masses_by_direction_mₑ": {"along a": 9.2, "along b": 10, "along c": 45}, "hole_density_of_states_mass_mₑ": 14, "effective_density_of_valence_states_at_300_K_per_cm3": 1.3e+21, "valence_top_at": "zone-boundary point k = (0, 0, 0.5)", "distance_to_the_next_valence_band_eV": 0.0}, "ground_state": {"method": "r²SCAN+rVV10", "program": "dft", "energy_above_hull_meV_per_atom": 0, "magnetic_order": "none"}, "notes_on_the_results": {"notes": ["The valence band comes within 0.02 eV of its top at Γ too.", "Two bands meet at the valence top."]}, "run_times": {"this_property": ["r²SCAN+rVV10 single point with band energies, 6 runs (32 atoms, 8 k-points): from 14 s (bands at 10 k-points) to 2.1 min (bands at 320 k-points) on 16 vCPUs (AMD EPYC), summing to 6.5 min.", "r²SCAN+rVV10 single point with band energies (32 atoms, 8 k-points, bands at 1 k-point): 28 s on 4 vCPUs (AMD EPYC).", "BoltzTraP2, band interpolation and Boltzmann transport (32 atoms, 20 bands, 221 irreducible k-points): 6 s on 4 vCPUs (Intel Xeon).", "Together these used 1.8 vCPU-hours."]}}